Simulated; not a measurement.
{"formula": "NaF", "space_group": "Fm-3m", "property": "the optical frequencies, with the atoms that move in each", "method": {"name": "lattice dynamics at Γ, starting from the crystal as relaxed in revPBE", "program": "our DFT code", "run_in": "revPBE", "as_run": ["Our DFT code calculated the vibrations at Γ by perturbation theory in revPBE, for the relaxed crystal."], "in_general": "The harmonic frequencies at the zone centre of the primitive cell are calculated in the ground state's own method and magnetic order, for a metal or an insulator. They leave out the longitudinal shift, anharmonicity and the rest of the zone, so they can't show that a crystal is stable. Against 15 or more crystals' measurements, r²SCAN's and HSE06's highest frequency was typically 2 or 3% off, more if soft. Our DFT code gives the force constants, or VASP the forces on displaced atoms, from which our own scripts take them. The scripts impose the crystal's symmetry and the acoustic sum rule, and find the modes."}, "notes": ["Our DFT code calculated the vibrations at Γ by perturbation theory in revPBE, for the relaxed crystal."], "structure": {"cell": {"a": 4.802}, "sites": [["Na", "4a", 0, 0, 0], ["F", "4b", 0.5, 0.5, 0.5]], "relaxed_in": "revPBE", "starting_structure": "a measured one from the Crystallography Open Database"}, "values": {"lowest_optical_vibration_at_Γ_in_cm⁻¹": 199, "highest_vibration_at_Γ_without_the_longitudinal_shift_in_cm⁻¹": 199}, "notes_on_the_results": {"notes": ["Optical vibrations at Γ in cm⁻¹: 199 (×3). Its kinetic energy is 55% F and 45% Na. In a polar crystal these are the transverse frequencies.", "Each element's frequency in cm⁻¹, if one of its atoms moved in every primitive cell, all in step, with the other atoms held, as a root mean square over sites and directions: Na 134 and F 147. That leaves out the forces between an atom and its own copies, the nearest 3.4 Å away, so an atom that moved alone could be far faster. The root mean square of all the frequencies at Γ, with the three acoustic ones as zero, is 141 cm⁻¹."]}, "run_times": {"this_calculation": ["Our DFT code, revPBE DFPT Γ-point phonons with their ground state (2 atoms, 7×7×7 k-mesh): 1 s on 4 vCPUs (Intel Xeon)."]}}